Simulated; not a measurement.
{"formula": "Cs2Au2SnS4", "space_group": "Fddd", "property": "surface energy and band edges", "of": {"face": "(0 1 1)", "termination": "Cs, with S at 0.25 Å beneath it as cut"}, "method": {"name": "r²SCAN+rVV10 on a slab, with HSE06 for the band edges that are marked so", "program": "dft", "known_error": "In our tests on ten faces, ionisation energies were on average 0.4 eV off in HSE06 and 0.8 in r²SCAN, and up to 1.1 and 1.7 too low (MgO), and seven faces' affinities 0.3 and 0.4 eV off on average, and up to 0.9 and 1.2; the surface energy is untested."}, "notes": ["The cut breaks 13.8 Cs–S (3.52 to 3.92 Å) bonds per nm², for the two new faces together.", "The slab is bare and stoichiometric. A learned potential (PET-OMat) chose its cut and starting positions, from which r²SCAN+rVV10 relaxed it, with its middle held. A reconstruction may have been missed.", "The remaining notes are on the crystal's structure and ground state.", "The gap in r²SCAN+rVV10 is typically 20 to 30% too narrow, by our tests.", "With spin–orbit coupling a gap in r²SCAN+rVV10 is usually too narrow, so it needn't be nearer the real one than the gap without."], "values": {"surface_energy_J_per_m2": 0.22, "ionisation_energy_eV": 4.47, "electron_affinity_eV": 2.14, "ionisation_energy_hse06_eV": 4.87, "electron_affinity_hse06_eV": 1.88, "gap_at_face_eV": 2.33, "tensile_surface_stress_averaged_over_directions_N_per_m": 0.2, "outer_atoms_move_out_from_slab_middle_A": {"Cs": -0.12}}, "structure": {"origin_choice": 2, "cell": {"a": 6.146, "b": 14.191, "c": 24.404}, "sites": [["Cs", "16g", 0.125, 0.125, 0.3075], ["Au", "16g", 0.125, 0.125, 0.5605], ["Sn", "8a", 0.125, 0.125, 0.125], ["S", "32h", 0.0851, 0.2719, 0.4344]], "relaxed_in": "r²SCAN+rVV10", "starting_structure": "a measured one from the Crystallography Open Database", "slab": {"atoms": 54, "thickness_A": 18.4, "surface_cell": {"a": 6.15, "b": 14.12, "gamma": 90.0}}}, "ground_state": {"method": "r²SCAN+rVV10", "program": "dft", "energy_above_hull_meV_per_atom": 0, "magnetic_order": "none"}, "notes_on_the_results": {"notes": ["The values leave out spin–orbit coupling, which takes the crystal's gap from 2.33 to 2.18 eV, and can move both band edges."]}, "run_times": {"this_property": ["The learned potential PET-OMat, first guess at the structure, which DFT may not use (18 atoms): 11 s on 4 vCPUs (AMD EPYC).", "The learned potential PET-OMat, screening and relaxations of candidate slabs, 3 runs (at most 128 atoms): from 49 s (1 face) to 15 min (15 faces) on 16 vCPUs (AMD EPYC), summing to 17 min.", "r²SCAN+rVV10 relaxation in a fixed cell, 6 runs (cell with vacuum): from 16 s (18 atoms, 9 k-points, 6 steps) to 40 s (54 atoms, 6 k-points, 5 steps) on 16 vCPUs (AMD EPYC), summing to 2.7 min.", "r²SCAN+rVV10 single point, 5 runs (cell with vacuum): from 18 s (36 atoms, 12 k-points) to 48 s (54 atoms, 8 k-points) on 16 vCPUs (AMD EPYC), summing to 2.5 min.", "r²SCAN+rVV10 single point, 7 runs: from 11 s (18 atoms, 4 k-points, cell with vacuum) to 31 s (36 atoms, 2 k-points, cell with vacuum) on 4 vCPUs (AMD EPYC), summing to 2.6 min.", "r²SCAN+rVV10 single point with band energies, 3 runs (cell with vacuum): from 39 s (36 atoms, 12 k-points, bands at 20 k-points) to 1.8 min (54 atoms, 8 k-points, bands at 14 k-points) on 16 vCPUs, summing to 3.8 min.", "r²SCAN+rVV10 single point with band energies (18 atoms, 24 k-points, bands at 1 k-point): 17 s on 4 vCPUs (AMD EPYC).", "HSE06 single point with band energies (18 atoms, 24 k-points, bands at 2 k-points): 40 s on 32 vCPUs (AMD EPYC).", "HSE06 single point, 3 runs (cell with vacuum): from 18 s (18 atoms, 4 k-points) to 42 s (36 atoms, 2 k-points) on 16 vCPUs (AMD EPYC), summing to 91 s.", "Together these used 7.8 vCPU-hours.", "These runs were for 3 cuts of its faces together."]}}